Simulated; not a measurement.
{"formula": "AlF3", "space_group": "R-3c", "property": "refractive index and optical absorption", "method": {"name": "r²SCAN by independent particles, moved to HSE06's gap, without excitons, local fields, phonons or spin–orbit coupling", "program": "dft", "known_error": "In our tests on 54 crystals with direct gaps over 1.2 eV, it missed the refractive index measured below the gap by 3% on average, while Abbe numbers were about a quarter too high, and absorption near the edge was often only half the measured."}, "notes": ["The onsets rest on HSE06's gap, which is too narrow in such halides, and leave out excitons, which lower a real edge and so take back part of that error. In our tests on five, that gap lay from 1.5 eV under the measured edge of absorption to 0.3 above it.", "The remaining notes are on the crystal's structure and ground state.", "The gap of a halide in r²SCAN is typically 25 to 35% too narrow, by our tests."], "structure": {"cell": {"a": 4.883, "c": 12.482}, "sites": [["Al", "6b", 0, 0, 0], ["F", "18e", 0.4134, 0, 0.25]], "relaxed_in": "r²SCAN", "starting_structure": "a measured one from the Crystallography Open Database"}, "values": {"refractive_index_at_long_wavelengths": 1.37, "electronic_permittivity": 1.87, "refractive_index_at_589_nm": 1.37, "birefringence_at_long_wavelengths": 0.001, "birefringence_at_589_nm": 0.001, "abbe_number": 160, "onset_of_direct_absorption_at_1_per_μm_eV": 10.99, "onset_above_band_gap_eV": 0.48, "onset_of_direct_absorption_at_10_per_μm_eV": 11.36, "direct_absorption_at_589_nm_per_μm": 0, "efficiency_of_an_ideal_solar_cell_0.5_μm_thick_by_direct_absorption_percent": 0.0}, "measured": ["The measured refractive index is 1.377, for light of 589 nm polarised along c (quoted by Jacobsen et al., Mineralogical Magazine, 2014).", "The measured refractive index is 1.377, for light of 589 nm polarised in the basal plane (quoted by Jacobsen et al., Mineralogical Magazine, 2014).", "An index that is measured with visible or near-infrared light lies above its long-wavelength limit, and the more so the nearer the light is to the gap.", "Measured: refractive index 1.376.", "Measured: refractive index 1.38 (at 589 nm)."], "ground_state": {"method": "r²SCAN", "program": "dft", "energy_above_hull_meV_per_atom": 0, "magnetic_order": "none"}, "notes_on_the_results": {"notes": ["Every transition is moved up by 1.44 eV, which makes the least direct gap 10.52 eV, as in HSE06. That is also its band gap.", "The transition across r²SCAN's least direct gap, at Γ, is forbidden or nearly so: its Kane energy 2|p|²/m is under 0.01 eV. The first transition at that point whose mean Kane energy is 1 eV or more lies 0.49 eV higher.", "Direct absorption that is under 1 per μm, but can still matter in a thick piece, begins at the least direct gap of 10.52 eV.", "The polarisations' onsets lie close together: their spread, from where one reaches 1 per μm to where all do, is 0.01 eV."]}, "run_times": {"this_property": ["HSE06 single point with band energies (8 atoms, 4×4×4 k-mesh, bands at 1 k-point): 9 s on 16 vCPUs (AMD EPYC).", "r²SCAN single point with independent-particle optics, 2 runs (8 atoms, 6×6×6 k-mesh): 6 s (1 k-point for the optics, 19 empty bands) and 4.9 min (27 empty bands) on 4 vCPUs (Intel Xeon).", "Together these used 22 vCPU-minutes."]}}